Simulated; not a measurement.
{"material": "monolayer GaSe on TiTe₂", "family": "contacts to monolayer semiconductors", "design": {"channel": "GaSe", "contact": "TiTe2", "face": null}, "system": "monolayer GaSe on TiTe₂", "channel": "GaSe", "contact": "TiTe₂", "contact_structure": "1T", "contact_face": "(0001)", "method": "One unstrained sheet on a slab of the contact, relaxed in r²SCAN+rVV10 by our DFT code, with 0.1 eV of Gaussian smearing, from a structure that the learned potential PET-MAD had chosen and relaxed. The free sheet's HSE06 band edges, with spin–orbit shifts from r²SCAN in VASP, are placed by the electrostatic potential at the sheet's innermost atoms. The values are the cells' weighted mean.", "check_against_measurements": {"summary": "Against published spectra of 18 monolayers on clean conductors (such as those of Bruix et al.), hole barriers were 0.20 eV off (root mean square, and 0.64 at worst), and the change from one channel to another 0.13 eV off, while three monolayer transistors' electron barriers (Xing et al. and Liu et al.) were 0.16 to 0.63 eV under the calculated ones. The change from one contact to another is much less sure: in those spectra it was 0.23 eV off, no better than predicting no change (0.20), and in devices, mostly of thicker flakes that were calculated as one sheet, it was 0.34 eV off against 0.42, a gain that rests on one laboratory's series, with only 5 of 14 large calculated changes measured at half their size or more. One more measured contact gave no result, as its relaxation didn't settle. A later comparison, with one spectrum each of MoSSe, WSSe, PtTe₂, phosphorene, arsenene and PbI₂ (such as that of Sakano et al.), was worse: their hole barriers were 0.38 eV off (0.73 for phosphorene), and a change of channel 0.41 eV, against 0.73 for predicting none. Beyond those, only the dichalcogenides of Mo and W, PtSe₂, InSe and GaSe were compared. The other properties, the metallic compounds and most of the other contacts weren't.", "properties": {"electron barrier": {"bar": "missed, with an error of 0.23 eV in a change of contact in spectra, against 0.20 for predicting no change, though it met the bar in devices and, over all the spectra, for a change of channel", "least_change_taken_as_resolved": "0.45 eV"}, "hole barrier": {"bar": "missed, with an error of 0.23 eV in a change of contact in spectra, against 0.20 for predicting no change, though it met the bar in devices and, over all the spectra, for a change of channel", "least_change_taken_as_resolved": "0.45 eV"}}, "failed": {"a barrier's change between two contacts, against spectra": "an error in a change of 0.23 eV, against a bar of 0.40 and 0.20 for predicting no change, though it beat that against devices"}}, "limits": "This is an ideal, clean and static contact to an undoped sheet, unlike a metal that is evaporated straight onto one. The free sheet's edges are moved rigidly, which leaves out the contact's screening of the gap and the mixing of their states. Barriers read from transistors can be far lower. Only pure Fe, Co and Ni have spin, and no charge density wave is looked for, though a contact's free top layer can relax into one. The sheet can shift one thin slab's work function by up to about 0.3 eV.", "definitions": "The electron barrier is the sheet's conduction edge less the Fermi level, and the hole barrier the Fermi level less its valence edge. The spacing is between the two facing planes of atoms. The work of separation parts the two without letting either relax.", "free_sheet": {"structure": "GaSe type", "lattice_A": [3.75, 3.75], "ionisation_energy_eV": 6.312, "electron_affinity_eV": 3.324}, "values": {"electron_barrier_eV": 1.547, "hole_barrier_eV": 1.441, "work_function_of_slab_underside_eV": 5.027, "vacuum_level_change_on_adding_sheet_eV": -0.15, "rigid_work_of_separation_J_per_m2": 0.27, "spacing_between_outer_planes_A": 3.419}, "cells": [{"contact_thickness": "2 layers", "contact_strains": [-0.0089, -0.0089], "area_A2": 12.18, "weight": 0.78, "values": {"electron_barrier_eV": 1.513, "hole_barrier_eV": 1.475, "work_function_of_slab_underside_eV": 4.996, "vacuum_level_change_on_adding_sheet_eV": -0.153, "rigid_work_of_separation_J_per_m2": 0.284, "spacing_between_outer_planes_A": 3.361}, "largest_force_eV_per_A": 0.002, "structure_from_learned_potential": {"cell_A": [[3.75, 0.0, 0.0], [-1.875, 3.248, 0.0], [0.0, 0.0, 32.441]], "symbols": ["Ga", "Ga", "Se", "Se", "Te", "Ti", "Te", "Te", "Ti", "Te"], "positions_A": [[1.865, 3.24, 24.268], [1.871, 3.243, 21.821], [1.866, 5.406, 25.441], [1.872, 5.408, 20.661], [-0.001, -0.0, 17.276], [1.875, 1.07, 15.55], [0.001, 2.162, 13.818], [0.0, 0.0, 10.462], [1.875, 1.083, 8.734], [0.0, 2.165, 7.0]]}, "structure_after_dft": {"cell_A": [[3.75, 0.0, 0.0], [-1.875, 3.248, 0.0], [0.0, 0.0, 32.441]], "symbols": ["Ga", "Ga", "Se", "Se", "Te", "Ti", "Te", "Te", "Ti", "Te"], "positions_A": [[1.87, 3.242, 24.2], [1.87, 3.242, 21.768], [1.87, 5.407, 25.36], [1.87, 5.407, 20.607], [-0.002, -0.002, 17.246], [1.873, 1.081, 15.528], [-0.002, 2.164, 13.817], [0.0, 0.0, 10.539], [1.875, 1.083, 8.834], [0.0, 2.165, 7.107]]}}, {"contact_thickness": "2 layers", "contact_strains": [0.0315, 0.0315], "area_A2": 158.34, "weight": 0.22, "values": {"electron_barrier_eV": 1.668, "hole_barrier_eV": 1.32, "work_function_of_slab_underside_eV": 5.136, "vacuum_level_change_on_adding_sheet_eV": -0.138, "rigid_work_of_separation_J_per_m2": 0.222, "spacing_between_outer_planes_A": 3.624}, "largest_force_eV_per_A": 0.03, "structure_from_learned_potential": {"cell_A": [[-3.75, 12.991, 0.0], [-9.376, -9.743, 0.0], [0.0, 0.0, 32.214]], "symbols": ["Ga", "Ga", "Se", "Se", "Ga", "Ga", "Se", "Se", "Ga", "Ga", "Se", "Se", "Ga", "Ga", "Se", "Se", "Ga", "Ga", "Se", "Se", "Ga", "Ga", "Se", "Se", "Ga", "Ga", "Se", "Se", "Ga", "Ga", "Se", "Se", "Ga", "Ga", "Se", "Se", "Ga", "Ga", "Se", "Se", "Ga", "Ga", "Se", "Se", "Ga", "Ga", "Se", "Se", "Ga", "Ga", "Se", "Se", "Te", "Te", "Te", "Te", "Te", "Te", "Te", "Te", "Te", "Te", "Te", "Te", "Ti", "Ti", "Ti", "Ti", "Ti", "Ti", "Ti", "Ti", "Ti", "Ti", "Ti", "Ti", "Te", "Te", "Te", "Te", "Te", "Te", "Te", "Te", "Te", "Te", "Te", "Te", "Te", "Te", "Te", "Te", "Te", "Te", "Te", "Te", "Te", "Te", "Te", "Te", "Ti", "Ti", "Ti", "Ti", "Ti", "Ti", "Ti", "Ti", "Ti", "Ti", "Ti", "Ti", "Te", "Te", "Te", "Te", "Te", "Te", "Te", "Te", "Te", "Te", "Te", "Te"], "positions_A": [[-12.43, -0.903, 23.998], [-12.433, -0.9, 21.549], [-12.426, 1.261, 25.172], [-12.428, 1.259, 20.376], [-14.3, 2.346, 24.003], [-14.291, 2.347, 21.555], [-14.31, 4.507, 25.186], [-14.303, 4.522, 20.403], [-16.179, 5.599, 24.012], [-16.176, 5.601, 21.565], [-16.182, 7.76, 25.194], [-16.181, 7.768, 20.402], [-10.555, 2.342, 23.995], [-10.555, 2.335, 21.546], [-10.564, 4.5, 25.189], [-10.568, 4.519, 20.419], [-12.436, 5.598, 24.027], [-12.438, 5.597, 21.584], [-12.44, 7.761, 25.209], [-12.426, 7.78, 20.454], [-14.311, 8.847, 24.027], [-14.319, 8.854, 21.583], [-14.304, 11.018, 25.184], [-14.29, 11.013, 20.411], [-8.683, 5.583, 24.035], [-8.685, 5.57, 21.594], [-8.673, 7.749, 25.214], [-8.691, 7.748, 20.467], [-10.553, 8.843, 24.064], [-10.554, 8.844, 21.628], [-10.547, 11.02, 25.21], [-10.528, 10.999, 20.453], [-12.42, 12.093, 24.02], [-12.42, 12.094, 21.575], [-12.429, 14.262, 25.18], [-12.415, 14.249, 20.396], [-4.932, 5.585, 24.016], [-4.936, 5.582, 21.569], [-4.918, 7.752, 25.187], [-4.938, 7.743, 20.408], [-6.802, 8.831, 24.034], [-6.797, 8.83, 21.592], [-6.788, 11.004, 25.194], [-6.794, 10.987, 20.424], [-8.665, 12.09, 24.033], [-8.654, 12.093, 21.591], [-8.672, 14.26, 25.194], [-8.662, 14.245, 20.406], [-10.547, 15.333, 24.012], [-10.545, 15.326, 21.565], [-10.552, 17.494, 25.195], [-10.566, 17.491, 20.41], [0.013, 0.018, 16.863], [-1.875, 6.498, 16.855], [-2.807, 2.716, 16.875], [-3.765, -1.053, 16.847], [-4.678, -4.837, 16.816], [-4.69, 9.237, 16.855], [-5.612, 5.445, 16.865], [-6.57, 1.642, 16.87], [-7.518, -2.157, 16.826], [-8.419, -5.953, 16.828], [-9.35, 4.354, 16.846], [-10.316, 0.553, 16.862], [-2.178, 0.547, 15.211], [-4.055, 7.048, 15.207], [-4.992, 3.251, 15.22], [-5.949, -0.531, 15.199], [-6.871, -4.331, 15.179], [-3.118, -3.221, 15.191], [-7.784, 5.965, 15.195], [-8.742, 2.163, 15.208], [-9.701, -1.632, 15.197], [-10.621, -5.428, 15.205], [-7.785, -8.129, 15.198], [-12.493, 1.09, 15.213], [-5.304, 11.397, 13.54], [-3.436, 4.885, 13.553], [-4.373, 1.109, 13.552], [-5.312, -2.676, 13.532], [-9.986, 6.506, 13.533], [-6.236, 7.604, 13.538], [-7.173, 3.804, 13.549], [-8.131, 0.02, 13.541], [-9.071, -3.78, 13.535], [-0.619, 2.174, 13.545], [-10.928, 2.718, 13.541], [-2.502, 8.681, 13.541], [0.0, 0.0, 10.317], [-1.875, 6.496, 10.317], [-2.813, 2.706, 10.317], [-3.75, -1.083, 10.317], [-4.688, -4.872, 10.317], [-4.688, 9.202, 10.317], [-5.625, 5.413, 10.317], [-6.563, 1.624, 10.317], [-7.5, -2.165, 10.317], [-8.438, -5.954, 10.317], [-9.376, 4.33, 10.317], [-10.313, 0.541, 10.317], [-2.188, 0.541, 8.659], [-4.063, 7.037, 8.659], [-5.0, 3.248, 8.659], [-5.938, -0.541, 8.659], [-6.875, -4.33, 8.659], [-3.125, -3.248, 8.659], [-7.813, 5.954, 8.659], [-8.751, 2.165, 8.659], [-9.688, -1.624, 8.659], [-10.626, -5.413, 8.659], [-7.813, -8.12, 8.659], [-12.501, 1.083, 8.659], [-5.313, 11.367, 7.0], [-3.438, 4.872, 7.0], [-4.375, 1.083, 7.0], [-5.313, -2.706, 7.0], [-10.001, 6.496, 7.0], [-6.25, 7.578, 7.0], [-7.188, 3.789, 7.0], [-8.126, 0.0, 7.0], [-9.063, -3.789, 7.0], [-0.625, 2.165, 7.0], [-10.938, 2.706, 7.0], [-2.5, 8.661, 7.0]]}, "structure_after_dft": {"cell_A": [[-3.75, 12.991, 0.0], [-9.376, -9.743, 0.0], [0.0, 0.0, 32.214]], "symbols": ["Ga", "Ga", "Se", "Se", "Ga", "Ga", "Se", "Se", "Ga", "Ga", "Se", "Se", "Ga", "Ga", "Se", "Se", "Ga", "Ga", "Se", "Se", "Ga", "Ga", "Se", "Se", "Ga", "Ga", "Se", "Se", "Ga", "Ga", "Se", "Se", "Ga", "Ga", "Se", "Se", "Ga", "Ga", "Se", "Se", "Ga", "Ga", "Se", "Se", "Ga", "Ga", "Se", "Se", "Ga", "Ga", "Se", "Se", "Te", "Te", "Te", "Te", "Te", "Te", "Te", "Te", "Te", "Te", "Te", "Te", "Ti", "Ti", "Ti", "Ti", "Ti", "Ti", "Ti", "Ti", "Ti", "Ti", "Ti", "Ti", "Te", "Te", "Te", "Te", "Te", "Te", "Te", "Te", "Te", "Te", "Te", "Te", "Te", "Te", "Te", "Te", "Te", "Te", "Te", "Te", "Te", "Te", "Te", "Te", "Ti", "Ti", "Ti", "Ti", "Ti", "Ti", "Ti", "Ti", "Ti", "Ti", "Ti", "Ti", "Te", "Te", "Te", "Te", "Te", "Te", "Te", "Te", "Te", "Te", "Te", "Te"], "positions_A": [[-12.43, -0.905, 24.016], [-12.431, -0.903, 21.581], [-12.427, 1.258, 25.177], [-12.429, 1.258, 20.412], [-14.299, 2.346, 24.02], [-14.293, 2.347, 21.586], [-14.311, 4.506, 25.188], [-14.306, 4.518, 20.426], [-16.178, 5.596, 24.023], [-16.177, 5.6, 21.589], [-16.183, 7.756, 25.191], [-16.181, 7.766, 20.424], [-10.554, 2.34, 24.016], [-10.556, 2.337, 21.582], [-10.564, 4.499, 25.19], [-10.572, 4.516, 20.446], [-12.437, 5.595, 24.038], [-12.443, 5.598, 21.609], [-12.441, 7.759, 25.201], [-12.431, 7.778, 20.473], [-14.312, 8.847, 24.036], [-14.319, 8.857, 21.606], [-14.305, 11.014, 25.187], [-14.292, 11.016, 20.433], [-8.682, 5.579, 24.046], [-8.687, 5.57, 21.618], [-8.674, 7.747, 25.205], [-8.688, 7.746, 20.487], [-10.554, 8.842, 24.065], [-10.554, 8.845, 21.642], [-10.548, 11.017, 25.202], [-10.532, 11.005, 20.474], [-12.424, 12.093, 24.034], [-12.422, 12.098, 21.603], [-12.428, 14.259, 25.185], [-12.421, 14.253, 20.423], [-4.932, 5.583, 24.026], [-4.936, 5.58, 21.593], [-4.917, 7.747, 25.189], [-4.935, 7.741, 20.432], [-6.798, 8.831, 24.046], [-6.794, 8.826, 21.618], [-6.79, 11.002, 25.193], [-6.793, 10.985, 20.45], [-8.665, 12.091, 24.042], [-8.654, 12.093, 21.614], [-8.673, 14.258, 25.192], [-8.664, 14.246, 20.426], [-10.548, 15.33, 24.024], [-10.546, 15.325, 21.59], [-10.551, 17.49, 25.193], [-10.568, 17.49, 20.434], [0.014, 0.006, 16.825], [-1.881, 6.494, 16.824], [-2.809, 2.708, 16.841], [-3.761, -1.059, 16.815], [-4.68, -4.849, 16.788], [-4.687, 9.23, 16.821], [-5.614, 5.434, 16.832], [-6.571, 1.632, 16.834], [-7.52, -2.165, 16.796], [-8.426, -5.964, 16.8], [-9.353, 4.335, 16.814], [-10.319, 0.542, 16.826], [-2.181, 0.549, 15.174], [-4.062, 7.047, 15.17], [-4.997, 3.25, 15.185], [-5.949, -0.534, 15.166], [-6.876, -4.331, 15.153], [-3.12, -3.223, 15.159], [-7.795, 5.961, 15.165], [-8.746, 2.161, 15.168], [-9.704, -1.63, 15.16], [-10.627, -5.422, 15.173], [-7.794, -8.128, 15.16], [-12.495, 1.089, 15.162], [-5.308, 11.388, 13.519], [-3.439, 4.877, 13.534], [-4.375, 1.099, 13.533], [-5.314, -2.688, 13.517], [-9.99, 6.497, 13.516], [-6.241, 7.594, 13.522], [-7.176, 3.794, 13.53], [-8.132, 0.008, 13.521], [-9.073, -3.789, 13.519], [-0.622, 2.168, 13.525], [-10.93, 2.708, 13.517], [-2.506, 8.67, 13.519], [0.0, 0.0, 10.305], [-1.875, 6.496, 10.305], [-2.813, 2.706, 10.305], [-3.75, -1.083, 10.305], [-4.688, -4.872, 10.305], [-4.688, 9.202, 10.305], [-5.625, 5.413, 10.305], [-6.563, 1.624, 10.305], [-7.5, -2.165, 10.305], [-8.438, -5.954, 10.305], [-9.376, 4.33, 10.305], [-10.313, 0.541, 10.305], [-2.188, 0.541, 8.667], [-4.063, 7.037, 8.667], [-5.0, 3.248, 8.667], [-5.938, -0.541, 8.667], [-6.875, -4.33, 8.667], [-3.125, -3.248, 8.667], [-7.813, 5.954, 8.667], [-8.751, 2.165, 8.667], [-9.688, -1.624, 8.667], [-10.626, -5.413, 8.667], [-7.813, -8.12, 8.667], [-12.501, 1.083, 8.667], [-5.313, 11.367, 7.009], [-3.438, 4.872, 7.009], [-4.375, 1.083, 7.009], [-5.313, -2.706, 7.009], [-10.001, 6.496, 7.009], [-6.25, 7.578, 7.009], [-7.188, 3.789, 7.009], [-8.126, 0.0, 7.009], [-9.063, -3.789, 7.009], [-0.625, 2.165, 7.009], [-10.938, 2.706, 7.009], [-2.5, 8.661, 7.009]]}}], "run_times": ["starting structure from the learned potential PET-MAD, 2 runs (10 to 124 atoms): 17 to 29 s each on 16 vCPUs (AMD EPYC).", "r²SCAN+rVV10 relaxation in our DFT code (10 atoms): 87 s on 16 vCPUs (AMD EPYC).", "r²SCAN+rVV10 single point in our DFT code (10 atoms): 22 s on 16 vCPUs (AMD EPYC).", "r²SCAN+rVV10 single points on the whole and its two parts in our DFT code (10 atoms): 24 s on 16 vCPUs (AMD EPYC).", "r²SCAN+rVV10 relaxation in our DFT code (124 atoms): 1,224 s on 60 vCPUs (Intel Xeon).", "r²SCAN+rVV10 single point in our DFT code (124 atoms): 287 s on 60 vCPUs (Intel Xeon).", "r²SCAN+rVV10 single points on the whole and its two parts in our DFT code (124 atoms): 647 s on 60 vCPUs (Intel Xeon)."]}